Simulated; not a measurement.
{"molecule": "ZrF4(C2H4)", "what": "The cross section and rate for the ionisation of (ethylene)tetrafluorozirconium by electrons, with its polarisability, in the gas", "formula": "C2H4F4Zr", "ligands": {"C2H4": "ethylene"}, "about": "Each species is calculated as one molecule in vacuum, in its lowest form found. Molecules are chosen to fill series, and some have never been made.", "series": ["The ions of MF4(C2H4), in the gas", "The ions of ZrF4L (L neutral), in the gas"], "method": {"structure": "The lowest form found of the neutral, a singlet, from starts that the learned potential OrbMol-v2 proposed. It was relaxed in ωB97X-D3(BJ), in PySCF.", "cross_section": "The binary-encounter-Bethe (BEB) model of Kim and Rudd (Phys. Rev. A 50, 3954), a formula with no fitted constant, on the binding and kinetic energies of Hartree–Fock orbitals from PySCF 2.15.1. Those are in def2-TZVP. The level with the largest share (98%) of the orbital that ωB97X-D3(BJ)'s ion lacks is moved to ωB97M-V's vertical ionisation energy, as is any that lies above that, and the others keep Hartree–Fock's energies, which are often too deep. The rates depend strongly on those levels, so they're rougher than the peak. It's the total over all the ions that a collision gives, but leaves out excitation followed by autoionisation. Orbitals of like energies are listed together. Atoms beyond Ne have that basis uncontracted, and SBKJC core potentials, after Huo and Kim (Chem. Phys. Lett. 319, 576). Ionisation from those cores is left out.", "on_G₀W₀'s_levels": "The same sum, on ωB97X-D3(BJ)'s orbitals in that basis, with their binding energies from PySCF's G₀W₀ (density-fitted, by analytic continuation), and with no level moved. Each estimates a band of the photoelectron spectrum, without spin–orbit coupling, though beyond about 20 eV a real band often breaks up into satellites. Levels that DFT puts deeper than 40 eV only keep DFT's energies, and are marked so. A level's make-up is Löwdin's, in the free atoms' orbitals.", "dipole_and_polarisability": "ωB97M-V without its VV10 term, in PySCF, with all electrons in x2c-TZVPPall and diffuse functions. The polarisability is the electronic part alone, from the dipole in small static fields."}, "checks_against_measurements": ["On 1 measured peak cross section of a transition metal's compound, BEB on Hartree–Fock's levels is off by 0.30 Å² (2.0%), but that is too few to judge. BEB on G₀W₀'s levels is off by 9.7%.", "The rates, and the cross sections away from the peak, aren't checked.", "On 23 measured first photoelectron bands of transition metals' compounds (mostly closed shells), G₀W₀ is off by a mean of 0.25 eV (2.6%) and at most 0.7 eV, which passes the limit of 5% that was set beforehand. Their deeper levels aren't checked.", "On 16 measured polarisabilities (of hydrides, halides, three metallocenes and OsO4), ωB97M-V is off by a mean of 0.31 Å³ (3.6%), which passes the limit of 6% that was set beforehand, as do its trends. It had no case like this one, so this counts as unchecked."], "vertical_ionisation_energy_eV": {"ωB97M-V": 11.62, "PBE0-D3(BJ)": 11.48, "r²SCAN-D4": 11.27, "B2GP-PLYP-D3(BJ)": 11.66, "CCSD(T)": 11.86}, "Hartree–Fock_orbitals_[binding_eV,kinetic_eV,electrons]": [[11.9, 29.6, 2, "moved to the ionisation energy"], [14.9, 29.9, 2], [17.0, 64.7, 2], [17.0, 82.5, 10], [17.4, 57.0, 2], [17.9, 75.9, 6], [18.4, 78.5, 6], [18.9, 31.8, 2], [22.8, 34.0, 2], [29.6, 40.6, 2], [40.1, 89.3, 6], [42.1, 105.9, 2], [45.6, 59.4, 6], [71.2, 27.8, 2], [306.9, 435.9, 4], [714.9, 1013.4, 8]], "BEB_cross_section_Å²": {"12 eV": 0.0351, "15 eV": 0.333, "20 eV": 1.67, "30 eV": 5.27, "50 eV": 9.07, "70 eV": 10.6, "100 eV": 11.3, "200 eV": 10.1, "500 eV": 6.53, "1000 eV": 4.13}, "its_peak": {"eV": 106, "Å²": 11.3}, "BEB_rate_coefficient_for_Maxwellian_electrons_m³_per_s": {"kT = 2 eV": {"value": 5.6e-17, "with_the_methods'_highest_and_lowest_ionisation_energies": [5e-17, 6.6e-17]}, "kT = 3 eV": {"value": 6.8e-16, "with_the_methods'_highest_and_lowest_ionisation_energies": [6.4e-16, 7.5e-16]}, "kT = 5 eV": {"value": 6.7e-15, "with_the_methods'_highest_and_lowest_ionisation_energies": [6.5e-15, 7e-15]}, "kT = 10 eV": {"value": 5e-14, "with_the_methods'_highest_and_lowest_ionisation_energies": [4.9e-14, 5.1e-14]}}, "on_G₀W₀'s_levels": {"G₀W₀_levels_[binding_eV,kinetic_eV,electrons,make-up]": [[11.8, 35.5, 2, "86% C 2p"], [14.1, 34.6, 2, "46% C 2p, 43% H 1s"], [14.8, 83.7, 12, "96% F 2p"], [15.6, 78.2, 4, "87% F 2p"], [15.7, 73.4, 2, "81% F 2p"], [16.0, 45.8, 2, "54% C 2p, 20% H 1s"], [16.1, 75.2, 6, "78% F 2p"], [17.5, 27.2, 2, "64% C 2p, 26% H 1s"], [20.7, 34.9, 2, "35% H 1s, 34% C 2s"], [25.8, 41.3, 2, "65% C 2s, 21% H 1s"], [35.1, 102.5, 6, "78% F 2s"], [36.2, 107.1, 2, "89% F 2s"], [40.1, 47.3, 6, "81% Zr 4p", "DFT's"], [62.6, 27.8, 2, "97% Zr 4s", "DFT's"], [280.7, 435.4, 4, "99% C 1s", "DFT's"], [673.4, 1012.9, 8, "100% F 1s", "DFT's"]], "BEB_cross_section_Å²": {"12 eV": 0.0141, "15 eV": 0.357, "20 eV": 2.74, "30 eV": 6.97, "50 eV": 11.2, "70 eV": 12.9, "100 eV": 13.4, "200 eV": 11.8, "500 eV": 7.55, "1000 eV": 4.74}, "its_peak": {"eV": 100, "Å²": 13.4}, "BEB_rate_coefficient_for_Maxwellian_electrons_m³_per_s": {"kT = 2 eV": 7.4e-17, "kT = 3 eV": 9.9e-16, "kT = 5 eV": 9.5e-15, "kT = 10 eV": 6.6e-14}, "agreement": "Its first level, at 11.82 eV, is 2% above ωB97M-V's vertical ionisation energy. Its peak is 19% above that on Hartree–Fock's levels, and its rate at kT = 3 eV is 44% above theirs."}, "in_ωB97M-V": {"dipole_moment_D": 3.04, "mean_polarisability_Å³": 9.09}, "atoms_in_ωB97X-D3(BJ)_Å": "Zr 0.000 0.000 0.000; F 1.636 0.149 -0.954; F -0.611 -1.731 -0.535; F -1.002 1.474 -0.696; F 0.602 0.163 1.811; C -2.482 0.459 1.588; C -2.338 -0.864 1.635; H -3.167 0.934 0.895; H -1.929 1.110 2.258; H -2.901 -1.523 0.982; H -1.664 -1.334 2.345", "run_times": ["ωB97X-D3(BJ) relaxations of a neutral species, with its vibrations, and its single points in four functionals and with spin–orbit coupling, and its ions at that structure, its Hartree–Fock orbitals and its dipole in small fields, in PySCF (11 atoms): 957 s on 8 vCPUs (AMD EPYC).", "ωB97X-D3(BJ) single points of a neutral and its cation, with the neutral's Hartree–Fock orbitals and G0W0 levels, in PySCF (11 atoms): 76 s on 8 vCPUs (AMD EPYC)."]}